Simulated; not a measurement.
{"material": "amorphous SiO₂/largely crystalline HfO₂ with an oxide layer of 50% Eu and 50% Nb", "family": "dipole layers between amorphous silica and largely crystalline hafnia", "design": {"dopant": "Eu", "codopant": "Nb", "share": 50}, "added_cations_1e14_per_cm2": {"Eu": 3.63, "Nb": 3.63}, "method": "Learned potentials made this structure. NEP89 quenched the two films, and PET-MAD relaxed them, and then, with every mass set to 25 u, melted the middle of the stack at 5000 K, held it at 3200 K for 4.5 ps, cooled it to 1400 K in 9 ps and then to 100 K, and relaxed it. r²SCAN in VASP at 420 eV (PAW, Γ point, dipole correction) then relaxed it for up to 12 steps, towards 0.12 eV/Å. Atoms tagged 0 stayed where the potentials put them, and those tagged 2 moved as one body. A threshold shift is the vacuum step of a blank, which is the same stack with a layer of HfO₂, less this stack's. The learned potential is poor for open 4f shells, so it melted Y in place of Eu, and only the DFT relaxation tells the two apart. There Eu is trivalent, with its 4f electrons held in the core, so their levels are left out of the gap. Our DFT code has no PAW file of Eu, Gd or Yb with 4f in the core, so VASP calculated these cells. The undoped ones are our DFT code's.", "check_against_measurements": "This method missed its check: for six elements, differences between mean shifts were 0.32 V off, where 0.25 was allowed and predicting no change gives 0.44. That supports a large change's direction, and not its size. The other quantities are unchecked. No measured shift was compared for Eu. No measured shift was compared for Nb.", "limits": "There is no silicon channel, gate metal or fixed charge, and the layer was put at the interface by hand. The potentials have no explicit long-range electrostatics. PET-MAD's energies favour large dipoles more than r²SCAN's do, so it probably exaggerates differences between layers. The slab's free faces can set its gap. The melt's height is fixed by an assumed volume for each oxide, which the added thickness mostly repeats.", "note": "This is one small glass. Its step scatters from glass to glass by 0.6 to 1.2 V, depending on the layer, so only the mean of many is a prediction. A state's shares are of its weight inside VASP's PAW spheres, and another division would give other shares.", "zero_of_the_shifts": "The blank only adds HfO₂ to HfO₂, which should shift nothing, yet its vacuum step lies 0.26 ± 0.05 V from that of the stack with no layer, for an unknown cause. So the zero of these shifts is unsure by about that much, and those from the blank were mostly more negative than the measured ones. This layer's mean shift is negative from the blank and positive from the stack with no layer, so the calculation doesn't show which way it moves a threshold.", "threshold_shift_of_all_cells_V": {"mean": -0.213, "standard_error": 0.067, "cells": 127, "mean_from_the_stack_with_no_layer": 0.052}, "r2SCAN": {"vacuum_step_hafnia_less_silica_eV": -1.75, "slab_gap_eV": 3.396, "highest_filled_state_shares": {"Si": 0.0, "O": 0.85, "Hf": 0.05, "Eu": 0.09, "Nb": 0.01}, "lowest_empty_state_shares": {"Si": 0.0, "O": 0.14, "Hf": 0.07, "Eu": 0.02, "Nb": 0.77}, "threshold_shift_V": 0.483, "largest_force_left_eV_per_angstrom": 0.092, "dopants": {"Eu": {"effective_coordination_number": 5.36, "oxygen_bond_angstrom": 2.281, "share_of_its_oxygens_on_Si": 0.33, "share_of_its_oxygens_on_Hf": 0.67}, "Nb": {"effective_coordination_number": 4.94, "oxygen_bond_angstrom": 1.959, "share_of_its_oxygens_on_Si": 0.36, "share_of_its_oxygens_on_Hf": 0.55}}, "Si_O_Si_bridges": 42, "oxygens_on_one_Si": 12, "O_O_bonds": 0}, "structure_from_the_learned_potentials": {"cell_angstrom": [10.5, 10.5, 30.0], "elements": "Si O Si O O O O O O Si O O Si O O O Si O O O Si O O O Si O O O O O Si O Si Si Si Si Si Si O O O O O Si Si O O O Si O O Si O Si Si O O Si O Si O O O O Si O O O O O Si O O O O Hf O O O O Hf O O Hf O Hf Hf O O O O O Hf O Hf O Hf O Hf Hf Hf O Hf O Hf O Hf O Hf O O Hf O O Hf O Hf O O O O O O Hf Hf Hf Hf O O O O Hf O O O O O O O O O Hf O O O O Eu O Eu O O Nb O O Eu Nb O O Nb O O O O O Nb Eu O O", "tags": "110101100111101110000000111110101111000111001001001010011001101110010001122221121222121211112112111212122211222112112211121112211222222211112212111111111111111111111111", "positions_angstrom": [[7.509, 4.132, 13.432], [10.407, 9.948, 12.457], [9.562, 9.841, 6.758], [6.856, 8.33, 14.477], [8.583, 8.67, 6.15], [8.028, 2.703, 14.053], [1.323, 2.84, 12.759], [3.155, 3.699, 8.314], [9.185, 4.072, 6.054], [7.932, 1.438, 15.041], [0.933, 9.636, 10.008], [9.398, 5.518, 9.566], [7.499, 8.574, 9.918], [2.905, 9.26, 8.046], [3.286, 9.609, 11.057], [5.834, 3.431, 10.172], [2.425, 9.036, 9.734], [1.441, 1.63, 7.749], [7.373, 2.01, 6.233], [2.531, 6.176, 7.763], [7.741, 3.559, 6.684], [5.068, 5.57, 8.043], [2.299, 7.861, 5.823], [6.284, 1.317, 8.504], [2.104, 1.882, 13.804], [1.466, 2.911, 10.095], [8.902, 9.338, 10.235], [6.029, 3.786, 12.798], [6.369, 9.703, 10.237], [8.574, 0.166, 7.775], [3.261, 9.795, 12.707], [7.752, 3.458, 8.34], [2.758, 6.32, 11.171], [6.932, 2.533, 9.389], [5.2, 3.012, 11.622], [6.7, 0.483, 11.209], [7.122, 0.737, 7.248], [2.515, 6.272, 6.146], [0.587, 4.054, 7.769], [2.955, 2.727, 14.904], [3.624, 3.337, 11.715], [3.743, 5.507, 10.163], [2.121, 0.061, 5.845], [1.067, 1.28, 6.18], [6.337, 9.658, 13.77], [4.037, 5.784, 5.669], [10.129, 0.573, 5.846], [2.26, 7.479, 10.138], [3.575, 5.255, 8.598], [0.416, 9.106, 7.27], [5.413, 1.376, 11.688], [7.108, 8.424, 6.849], [7.569, 5.331, 14.527], [5.492, 5.781, 6.483], [1.964, 9.177, 6.72], [3.439, 6.782, 12.518], [3.05, 0.877, 12.976], [1.657, 3.068, 8.485], [7.347, 8.009, 8.409], [2.018, 3.568, 11.476], [7.509, 7.251, 10.884], [6.373, 9.893, 6.69], [2.185, 5.448, 15.444], [1.608, 5.154, 11.49], [10.287, 9.124, 11.04], [0.985, 2.749, 5.471], [1.237, 5.369, 5.598], [7.692, 1.624, 10.551], [6.233, 7.219, 6.217], [6.572, 4.59, 6.157], [0.334, 4.105, 6.168], [8.513, 4.632, 12.242], [0.548, 1.6, 20.889], [2.272, 8.229, 22.708], [0.509, 3.296, 24.524], [4.021, 7.115, 22.995], [5.766, 5.709, 22.51], [7.432, 9.43, 20.536], [5.67, 1.601, 18.939], [7.525, 0.489, 24.46], [5.781, 0.203, 20.39], [4.017, 3.3, 24.522], [0.515, 0.486, 24.466], [4.014, 1.864, 22.997], [0.444, 9.634, 20.198], [0.521, 7.112, 23.002], [9.469, 5.761, 20.437], [7.513, 3.298, 24.52], [7.485, 7.629, 17.116], [3.896, 10.206, 16.728], [4.555, 2.71, 17.02], [9.438, 1.527, 18.844], [9.263, 4.448, 24.097], [6.508, 0.506, 14.781], [5.526, 5.787, 20.374], [2.259, 0.452, 22.512], [9.179, 0.192, 20.337], [0.549, 9.416, 16.462], [4.138, 3.05, 19.122], [2.263, 4.447, 24.097], [2.272, 0.281, 20.334], [5.765, 2.98, 22.702], [8.226, 7.01, 15.369], [4.013, 5.739, 24.463], [0.511, 1.862, 22.995], [4.027, 8.547, 24.524], [4.139, 8.698, 18.176], [2.224, 1.788, 18.825], [5.766, 4.449, 24.091], [7.52, 8.548, 24.521], [5.771, 8.232, 22.7], [0.978, 5.461, 17.007], [0.816, 4.493, 20.348], [9.264, 5.708, 22.516], [0.298, 8.584, 18.387], [2.191, 9.535, 18.534], [9.274, 9.7, 24.093], [9.274, 8.23, 22.708], [3.903, 6.987, 20.881], [0.527, 3.584, 17.363], [3.964, 1.698, 20.827], [0.526, 8.545, 24.529], [5.939, 4.208, 19.206], [2.239, 5.92, 20.344], [0.346, 2.897, 19.229], [7.516, 1.864, 22.991], [5.774, 9.697, 24.092], [9.287, 7.144, 19.001], [8.934, 9.505, 18.557], [5.768, 0.455, 22.51], [7.512, 5.741, 24.469], [7.521, 7.115, 22.996], [4.017, 0.489, 24.465], [2.262, 2.976, 22.712], [9.269, 0.455, 22.505], [2.257, 5.704, 22.514], [4.809, 5.245, 15.283], [5.662, 7.287, 19.031], [4.042, 9.69, 20.216], [3.754, 7.504, 16.758], [0.515, 5.737, 24.474], [2.272, 9.698, 24.097], [7.543, 1.569, 20.793], [9.263, 2.982, 22.703], [9.668, 8.114, 14.405], [7.24, 10.212, 12.538], [7.582, 2.753, 18.731], [3.035, 4.541, 17.877], [5.688, 0.783, 16.867], [7.504, 6.579, 20.722], [1.452, 6.777, 18.522], [7.506, 8.094, 18.922], [2.176, 9.025, 13.714], [10.294, 7.541, 11.476], [3.604, 7.142, 14.632], [9.042, 6.114, 11.112], [9.856, 6.312, 16.375], [0.562, 6.95, 20.969], [0.082, 9.692, 14.353], [9.11, 0.351, 14.826], [4.744, 9.385, 13.391], [7.631, 1.918, 16.565], [1.164, 0.966, 14.762], [6.039, 9.646, 18.364], [3.645, 4.143, 16.045], [1.986, 0.594, 16.822], [9.053, 4.128, 19.41], [3.769, 4.523, 20.447]]}, "structure_after_r2SCAN": {"cell_angstrom": [10.5, 10.5, 30.0], "elements": "Si O Si O O O O O O Si O O Si O O O Si O O O Si O O O Si O O O O O Si O Si Si Si Si Si Si O O O O O Si Si O O O Si O O Si O Si Si O O Si O Si O O O O Si O O O O O Si O O O O Hf O O O O Hf O O Hf O Hf Hf O O O O O Hf O Hf O Hf O Hf Hf Hf O Hf O Hf O Hf O Hf O O Hf O O Hf O Hf O O O O O O Hf Hf Hf Hf O O O O Hf O O O O O O O O O Hf O O O O Eu O Eu O O Nb O O Eu Nb O O Nb O O O O O Nb Eu O O", "tags": "110101100111101110000000111110101111000111001001001010011001101110010001122221121222121211112112111212122211222112112211121112211222222211112212111111111111111111111111", "positions_angstrom": [[7.468, 4.128, 13.223], [10.293, 10.072, 12.316], [9.562, 9.841, 6.758], [6.485, 8.264, 14.349], [8.583, 8.67, 6.15], [7.973, 2.677, 13.793], [1.187, 2.994, 12.693], [3.155, 3.699, 8.314], [9.185, 4.072, 6.054], [7.814, 1.473, 14.843], [0.881, 9.697, 9.918], [9.341, 5.719, 9.368], [7.439, 8.603, 9.899], [2.905, 9.26, 8.046], [3.223, 9.685, 10.963], [5.752, 3.441, 10.094], [2.369, 9.08, 9.67], [1.441, 1.63, 7.749], [7.373, 2.01, 6.233], [2.531, 6.176, 7.763], [7.741, 3.559, 6.684], [5.068, 5.57, 8.043], [2.299, 7.861, 5.823], [6.284, 1.317, 8.504], [1.932, 1.965, 13.675], [1.404, 2.938, 10.075], [8.821, 9.408, 10.17], [5.937, 3.821, 12.703], [6.28, 9.724, 10.148], [8.574, 0.166, 7.775], [3.098, 9.905, 12.585], [7.752, 3.458, 8.34], [2.696, 6.393, 11.118], [6.902, 2.556, 9.372], [5.105, 3.037, 11.54], [6.611, 0.498, 11.128], [7.122, 0.737, 7.248], [2.515, 6.272, 6.146], [0.587, 4.054, 7.769], [2.799, 2.719, 14.828], [3.536, 3.394, 11.666], [3.709, 5.557, 10.156], [2.121, 0.061, 5.845], [1.067, 1.28, 6.18], [6.18, 9.67, 13.638], [4.037, 5.784, 5.669], [10.129, 0.573, 5.846], [2.206, 7.53, 10.076], [3.575, 5.255, 8.598], [0.416, 9.106, 7.27], [5.324, 1.397, 11.613], [7.108, 8.424, 6.849], [7.575, 5.317, 14.33], [5.492, 5.781, 6.483], [1.964, 9.177, 6.72], [3.357, 6.882, 12.462], [2.876, 0.986, 12.818], [1.657, 3.068, 8.485], [7.347, 8.009, 8.409], [1.936, 3.658, 11.42], [7.458, 7.31, 10.902], [6.373, 9.893, 6.69], [2.077, 5.561, 15.185], [1.528, 5.24, 11.398], [10.22, 9.199, 10.939], [0.985, 2.749, 5.471], [1.237, 5.369, 5.598], [7.633, 1.655, 10.555], [6.233, 7.219, 6.217], [6.572, 4.59, 6.157], [0.334, 4.105, 6.168], [8.42, 4.582, 11.984], [0.274, 1.861, 20.656], [1.985, 8.486, 22.446], [0.222, 3.553, 24.261], [3.734, 7.373, 22.733], [5.479, 5.966, 22.247], [7.195, 9.673, 20.322], [5.401, 1.796, 18.743], [7.238, 0.746, 24.198], [5.556, 0.414, 20.171], [3.73, 3.557, 24.259], [0.228, 0.744, 24.204], [3.728, 2.122, 22.734], [0.173, 9.899, 19.992], [0.234, 7.37, 22.739], [9.218, 5.985, 20.2], [7.226, 3.556, 24.257], [7.261, 7.667, 16.9], [3.618, 10.299, 16.502], [4.369, 2.911, 16.879], [9.213, 1.756, 18.599], [8.976, 4.706, 23.834], [6.399, 0.518, 14.603], [5.232, 6.021, 20.136], [1.972, 0.71, 22.249], [8.913, 0.435, 20.089], [0.377, 9.482, 16.283], [3.886, 3.271, 18.923], [1.976, 4.705, 23.834], [2.014, 0.53, 20.12], [5.478, 3.237, 22.439], [8.079, 7.027, 15.19], [3.726, 5.997, 24.2], [0.224, 2.119, 22.732], [3.74, 8.805, 24.261], [3.856, 8.889, 18.021], [1.969, 2.035, 18.64], [5.479, 4.707, 23.828], [7.233, 8.806, 24.259], [5.484, 8.49, 22.438], [0.894, 5.663, 16.775], [0.54, 4.751, 20.126], [8.977, 5.966, 22.253], [0.062, 8.779, 18.23], [1.936, 9.757, 18.378], [8.987, 9.958, 23.83], [8.987, 8.487, 22.446], [3.614, 7.248, 20.628], [0.332, 3.833, 17.174], [3.677, 1.961, 20.609], [0.238, 8.802, 24.266], [5.656, 4.44, 19.015], [1.963, 6.165, 20.129], [0.078, 3.15, 19.021], [7.229, 2.122, 22.728], [5.487, 9.955, 23.829], [9.068, 7.354, 18.777], [8.7, 9.716, 18.315], [5.481, 0.713, 22.247], [7.225, 5.998, 24.206], [7.234, 7.373, 22.733], [3.73, 0.746, 24.202], [1.975, 3.234, 22.449], [8.982, 0.712, 22.243], [1.97, 5.961, 22.251], [4.802, 5.387, 15.142], [5.369, 7.493, 18.802], [3.795, 9.959, 20.006], [3.472, 7.606, 16.681], [0.228, 5.994, 24.211], [1.985, 9.955, 23.834], [7.282, 1.805, 20.548], [8.976, 3.24, 22.441], [9.382, 8.178, 14.179], [7.129, 10.151, 12.425], [7.312, 3.015, 18.396], [2.822, 4.731, 17.63], [5.417, 0.953, 16.618], [7.232, 6.821, 20.445], [1.224, 6.985, 18.318], [7.256, 8.277, 18.687], [2.017, 9.144, 13.586], [10.273, 7.624, 11.385], [3.844, 7.4, 14.518], [9.024, 6.168, 11.002], [9.716, 6.454, 16.183], [0.283, 7.212, 20.719], [-0.049, 9.709, 14.209], [8.966, 0.369, 14.74], [4.571, 9.514, 13.289], [7.443, 2.063, 16.302], [0.92, 1.068, 14.554], [5.786, 9.821, 18.145], [3.497, 4.326, 15.803], [1.736, 0.839, 16.636], [8.806, 4.353, 19.197], [3.484, 4.786, 20.187]]}, "run_times": ["melt and quench of 2 cells with the learned potential PET-MAD, 64 runs (168 atoms): 2,501 to 6,194 s each on 4 vCPUs (AMD EPYC, Intel Xeon).", "r²SCAN relaxation in VASP, 128 runs (168 atoms): 1,434 to 18,487 s each on 16 vCPUs (AMD EPYC, Intel Xeon).", "HSE06 single point in VASP, 4 runs (168 atoms): 1,682 to 2,807 s each on 16 vCPUs (AMD EPYC, Intel Xeon)."]}